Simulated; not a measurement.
{"material": "amorphous SiO₂/largely crystalline HfO₂ with an oxide layer of 75% P and 25% Nd", "family": "dipole layers between amorphous silica and largely crystalline hafnia", "design": {"dopant": "P", "codopant": "Nd", "share": 25}, "added_cations_1e14_per_cm2": {"Nd": 1.81, "P": 5.44}, "method": "Learned potentials made this structure. NEP89 quenched the two films, and PET-MAD relaxed them, and then, with every mass set to 25 u, melted the middle of the stack at 5000 K, held it at 3200 K for 4.5 ps, cooled it to 1400 K in 9 ps and then to 100 K, and relaxed it. r²SCAN in our DFT code at 500 eV (PAW, Γ point, dipole correction) then relaxed it for up to 12 steps, towards 0.12 eV/Å. Atoms tagged 0 stayed where the potentials put them, and those tagged 2 moved as one body. The undoped stacks' and crystalline oxides' values were calculated beforehand in our DFT code, with the same PAW files. A threshold shift is the vacuum step of a blank, which is the same stack with a layer of HfO₂, less this stack's. The learned potential is poor for open 4f shells, so it melted La in place of Nd, and only the DFT relaxation tells the two apart. There Nd is trivalent, with its 4f electrons held in the core, so their levels are left out of the gap. In trials with P alone, no chain of bonds joined the silica to the hafnia in 3 of 16 cells. The shift of such a cell is that of two separate faces with the oxide between them, and not of a bonded gate stack.", "check_against_measurements": "This method missed its check: for six elements, differences between mean shifts were 0.32 V off, where 0.25 was allowed and predicting no change gives 0.44. That supports a large change's direction, and not its size. The other quantities are unchecked. No measured shift was compared for Nd. No measured shift was compared for P.", "limits": "There is no silicon channel, gate metal or fixed charge, and the layer was put at the interface by hand. The potentials have no explicit long-range electrostatics. PET-MAD's energies favour large dipoles more than r²SCAN's do, so it probably exaggerates differences between layers. The slab's free faces can set its gap. The melt's height is fixed by an assumed volume for each oxide, which the added thickness mostly repeats.", "note": "This is one small glass. Its step scatters from glass to glass by 0.6 to 1.2 V, depending on the layer, so only the mean of many is a prediction. A state's shares are as our DFT code divides it among the atoms, and another division would give other shares.", "caution": "Some of these results are doubtful; see the notes after them.", "zero_of_the_shifts": "The blank only adds HfO₂ to HfO₂, which should shift nothing, yet its vacuum step lies 0.26 ± 0.05 V from that of the stack with no layer, for an unknown cause. So the zero of these shifts is unsure by about that much, and those from the blank were mostly more negative than the measured ones.", "threshold_shift_of_all_cells_V": {"mean": -0.706, "standard_error": 0.099, "cells": 126, "mean_from_the_stack_with_no_layer": -0.432}, "r2SCAN": {"vacuum_step_hafnia_less_silica_eV": -0.994, "slab_gap_eV": 4.598, "highest_filled_state_shares": {"Si": 0.0, "O": 0.95, "Hf": 0.05, "P": 0.0, "Nd": 0.0}, "lowest_empty_state_shares": {"Si": 0.0, "O": 0.4, "Hf": 0.6, "P": 0.0, "Nd": 0.0}, "threshold_shift_V": -0.399, "largest_force_left_eV_per_angstrom": 0.09, "dopants": {"Nd": {"effective_coordination_number": 5.82, "oxygen_bond_angstrom": 2.405, "share_of_its_oxygens_on_Si": 0.08, "share_of_its_oxygens_on_Hf": 0.33}, "P": {"effective_coordination_number": 3.86, "oxygen_bond_angstrom": 1.538, "share_of_its_oxygens_on_Si": 0.1, "share_of_its_oxygens_on_Hf": 0.38}}, "Si_O_Si_bridges": 47, "oxygens_on_one_Si": 2, "O_O_bonds": 0}, "structure_from_the_learned_potentials": {"cell_angstrom": [10.5, 10.5, 30.0], "elements": "Si O O O O O O O O O Si Si O Si O O O O O Si O O Si Si Si O O Si O O O O O Si Si Si Si O O O Si O Si O O Si O Si O O O O O O O Si Si O O Si O Si Si O O Si O O O O O Si Hf Hf O Hf Hf O O O Hf O Hf O O O O O O O O O O O Hf Hf O O O O O O O O O O O Hf O O O Hf O Hf Hf O Hf O O Hf O Hf Hf O O Hf O O Hf O O Hf Hf O Hf O O O Hf O Hf O O Hf O O O O O O O O O O O O O O P P O P O O Nd P P Nd O P", "tags": "01001000000011111010000110011010001111010101011010101011001001100001111011121212221222222221112211222112122112121211121212221112211121211112122111111111111111111111111111", "positions_angstrom": [[1.001, 0.464, 6.232], [10.26, 1.852, 9.564], [0.733, 9.462, 5.606], [10.414, 1.648, 5.891], [3.067, 8.725, 12.554], [9.079, 9.995, 8.57], [3.467, 5.588, 7.445], [7.79, 6.24, 5.244], [2.524, 7.428, 5.619], [0.857, 7.606, 7.557], [3.625, 1.691, 6.696], [9.263, 5.832, 5.827], [9.267, 1.792, 12.049], [4.283, 9.462, 11.785], [6.373, 1.981, 12.389], [7.714, 4.055, 12.238], [7.378, 6.587, 11.621], [1.061, 4.887, 7.794], [7.44, 4.561, 17.293], [0.24, 6.236, 8.187], [2.949, 3.075, 7.183], [9.174, 3.035, 7.924], [0.988, 7.881, 5.955], [8.244, 5.274, 11.278], [2.475, 3.574, 11.177], [4.939, 6.402, 5.296], [7.831, 2.153, 5.866], [0.093, 1.507, 11.115], [0.462, 6.448, 9.81], [4.55, 7.909, 7.376], [4.923, 1.742, 10.152], [6.599, 3.22, 7.924], [0.977, 0.293, 7.838], [2.572, 4.368, 8.057], [7.799, 2.479, 11.759], [10.422, 0.294, 9.069], [0.684, 6.075, 11.404], [7.504, 8.984, 10.409], [10.41, 6.859, 5.235], [5.541, 8.464, 12.047], [3.802, 6.824, 6.411], [7.663, 2.377, 10.149], [9.294, 2.764, 6.3], [8.12, 4.812, 9.71], [5.089, 1.95, 6.028], [6.533, 7.8, 10.969], [2.783, 3.885, 9.6], [7.906, 3.385, 8.901], [1.395, 2.383, 11.521], [3.947, 0.714, 7.93], [4.318, 0.465, 12.408], [9.305, 6.053, 7.451], [0.376, 10.408, 10.653], [6.349, 5.993, 7.406], [1.855, 4.981, 11.679], [4.858, 1.85, 11.763], [7.565, 9.588, 8.9], [6.233, 4.165, 5.469], [1.013, 7.246, 12.477], [6.339, 5.727, 5.8], [6.504, 0.295, 8.674], [4.927, 0.45, 9.183], [2.01, 7.977, 13.536], [2.498, 0.951, 5.784], [7.126, 8.416, 7.881], [6.422, 2.822, 6.337], [9.533, 4.225, 5.575], [9.751, 5.454, 11.787], [5.711, 7.171, 9.706], [3.846, 3.124, 11.978], [4.341, 9.727, 10.135], [5.906, 7.376, 8.111], [1.818, 2.784, 20.583], [8.766, 2.707, 20.636], [0.07, 1.618, 20.883], [8.786, 7.026, 24.337], [5.289, 8.075, 20.586], [1.782, 8.28, 22.752], [1.769, 6.563, 19.107], [1.786, 0.305, 22.947], [3.535, 9.692, 23.236], [5.285, 8.28, 22.754], [6.907, 5.352, 19.307], [0.038, 5.876, 24.76], [3.535, 3.069, 24.707], [8.785, 5.553, 22.951], [0.035, 8.316, 24.709], [5.284, 3.03, 22.751], [7.031, 3.068, 24.707], [7.034, 8.318, 24.712], [3.536, 0.629, 24.761], [1.753, 9.335, 19.166], [0.26, 4.156, 21.051], [5.201, 9.664, 19.301], [3.535, 4.441, 23.236], [0.035, 9.691, 23.239], [1.84, 4.024, 18.908], [5.295, 6.698, 19.014], [0.036, 3.068, 24.705], [7.034, 0.629, 24.765], [1.786, 3.031, 22.751], [7.065, 9.432, 21.065], [8.793, 4.326, 19.494], [3.536, 5.878, 24.763], [6.927, 1.652, 20.693], [8.784, 8.28, 22.754], [5.287, 0.305, 22.947], [0.035, 0.154, 19.408], [6.096, 1.635, 18.236], [5.284, 5.555, 22.948], [10.221, 2.357, 16.337], [7.035, 9.691, 23.241], [6.94, 9.564, 17.42], [1.787, 7.025, 24.334], [5.291, 2.895, 20.658], [8.89, 9.343, 19.173], [7.186, 0.07, 19.267], [8.784, 0.304, 22.952], [3.447, 9.402, 21.109], [5.286, 1.776, 24.334], [7.128, 6.899, 20.685], [8.785, 1.776, 24.336], [5.285, 7.026, 24.337], [7.034, 5.879, 24.761], [3.485, 4.182, 21.036], [3.357, 0.051, 19.341], [8.861, 1.342, 19.092], [0.036, 0.628, 24.761], [1.786, 1.778, 24.334], [10.342, 6.847, 20.598], [0.062, 9.413, 21.113], [1.755, 7.957, 20.633], [7.034, 4.442, 23.236], [1.676, 1.384, 18.946], [0.036, 4.442, 23.235], [3.67, 1.629, 20.552], [6.9, 4.203, 21.106], [8.336, 5.985, 15.567], [8.764, 8.075, 20.688], [1.788, 5.556, 22.944], [0.17, 5.278, 19.292], [3.531, 8.319, 24.706], [8.784, 3.03, 22.752], [3.574, 5.577, 19.169], [7.309, 9.403, 14.837], [2.39, 4.502, 15.199], [8.283, 6.628, 18.191], [2.67, 6.975, 14.674], [10.072, 0.542, 14.605], [1.152, 9.106, 14.382], [3.859, 0.963, 17.445], [5.197, 4.152, 19.087], [10.047, 5.18, 17.29], [8.33, 2.483, 14.635], [4.705, 5.514, 14.865], [8.333, 0.719, 16.383], [3.393, 5.909, 16.987], [1.987, 0.864, 15.176], [5.199, 1.594, 17.002], [0.884, 10.338, 15.332], [5.876, 0.703, 15.88], [7.138, 10.17, 16.057], [3.565, 6.914, 20.776], [4.915, 2.918, 16.326], [2.034, 2.709, 16.671], [8.594, 5.638, 17.019], [9.247, 1.619, 15.458], [6.662, 4.309, 15.009], [0.518, 9.982, 16.733], [3.301, 5.699, 15.461]]}, "structure_after_r2SCAN": {"cell_angstrom": [10.5, 10.5, 30.0], "elements": "Si O O O O O O O O O Si Si O Si O O O O O Si O O Si Si Si O O Si O O O O O Si Si Si Si O O O Si O Si O O Si O Si O O O O O O O Si Si O O Si O Si Si O O Si O O O O O Si Hf Hf O Hf Hf O O O Hf O Hf O O O O O O O O O O O Hf Hf O O O O O O O O O O O Hf O O O Hf O Hf Hf O Hf O O Hf O Hf Hf O O Hf O O Hf O O Hf Hf O Hf O O O Hf O Hf O O Hf O O O O O O O O O O O O O O P P O P O O Nd P P Nd O P", "tags": "01001000000011111010000110011010001111010101011010101011001001100001111011121212221222222221112211222112122112121211121212221112211121211112122111111111111111111111111111", "positions_angstrom": [[1.001, 0.464, 6.232], [10.337, 1.875, 9.497], [0.733, 9.462, 5.606], [10.414, 1.648, 5.891], [2.938, 8.796, 12.318], [9.079, 9.995, 8.57], [3.467, 5.588, 7.445], [7.79, 6.24, 5.244], [2.524, 7.428, 5.619], [0.857, 7.606, 7.557], [3.625, 1.691, 6.696], [9.263, 5.832, 5.827], [9.314, 1.881, 11.925], [4.257, 9.48, 11.707], [6.374, 1.996, 12.359], [7.578, 4.117, 12.099], [7.421, 6.637, 11.592], [1.061, 4.887, 7.794], [7.504, 4.69, 16.514], [0.24, 6.236, 8.187], [2.949, 3.075, 7.183], [9.174, 3.035, 7.924], [0.988, 7.881, 5.955], [8.226, 5.306, 11.186], [2.508, 3.597, 11.164], [4.939, 6.402, 5.296], [7.831, 2.153, 5.866], [0.142, 1.545, 11.055], [0.385, 6.445, 9.782], [4.55, 7.909, 7.376], [4.92, 1.76, 10.128], [6.599, 3.22, 7.924], [0.977, 0.293, 7.838], [2.572, 4.368, 8.057], [7.812, 2.502, 11.764], [10.426, 0.293, 9.061], [0.629, 6.019, 11.337], [7.476, 9.018, 10.415], [10.41, 6.859, 5.235], [5.47, 8.444, 12.028], [3.802, 6.824, 6.411], [7.672, 2.389, 10.143], [9.294, 2.764, 6.3], [8.094, 4.849, 9.633], [5.089, 1.95, 6.028], [6.516, 7.829, 10.97], [2.818, 3.894, 9.589], [7.906, 3.385, 8.901], [1.444, 2.393, 11.495], [3.947, 0.714, 7.93], [4.319, 0.468, 12.354], [9.305, 6.053, 7.451], [0.378, 10.432, 10.641], [6.349, 5.993, 7.406], [1.855, 5.005, 11.619], [4.866, 1.86, 11.736], [7.565, 9.588, 8.9], [6.233, 4.165, 5.469], [0.866, 7.286, 12.282], [6.339, 5.727, 5.8], [6.504, 0.295, 8.674], [4.94, 0.468, 9.164], [1.89, 8.029, 13.27], [2.498, 0.951, 5.784], [7.126, 8.416, 7.881], [6.422, 2.822, 6.337], [9.533, 4.225, 5.575], [9.736, 5.31, 11.72], [5.718, 7.17, 9.705], [3.874, 3.148, 11.964], [4.363, 9.73, 10.076], [5.906, 7.376, 8.111], [1.858, 2.721, 19.738], [8.846, 2.671, 19.771], [0.141, 1.581, 20.007], [8.847, 6.978, 23.465], [5.346, 8.062, 19.731], [1.843, 8.232, 21.88], [1.848, 6.516, 18.299], [1.846, 0.258, 22.075], [3.596, 9.644, 22.364], [5.346, 8.232, 21.882], [6.965, 5.334, 18.526], [0.099, 5.828, 23.888], [3.596, 3.021, 23.835], [8.846, 5.506, 22.078], [0.096, 8.268, 23.837], [5.344, 2.982, 21.879], [7.092, 3.02, 23.834], [7.095, 8.27, 23.84], [3.597, 0.581, 23.889], [1.861, 9.29, 18.281], [0.304, 4.116, 20.194], [5.265, 9.646, 18.409], [3.596, 4.393, 22.364], [0.096, 9.643, 22.366], [1.861, 3.978, 18.069], [5.349, 6.666, 18.21], [0.097, 3.02, 23.833], [7.095, 0.581, 23.893], [1.846, 2.983, 21.879], [7.119, 9.4, 20.186], [8.864, 4.292, 18.626], [3.597, 5.83, 23.891], [6.994, 1.598, 19.841], [8.845, 8.232, 21.882], [5.348, 0.257, 22.074], [0.089, 0.104, 18.482], [6.19, 1.656, 17.39], [5.345, 5.507, 22.075], [10.263, 2.5, 15.77], [7.096, 9.643, 22.368], [7.0, 9.532, 16.508], [1.848, 6.978, 23.462], [5.376, 2.821, 19.805], [8.924, 9.316, 18.308], [7.255, 0.039, 18.393], [8.845, 0.256, 22.079], [3.516, 9.39, 20.237], [5.347, 1.728, 23.462], [7.167, 6.863, 19.904], [8.846, 1.728, 23.464], [5.346, 6.978, 23.464], [7.094, 5.831, 23.888], [3.536, 4.151, 20.179], [3.43, 0.032, 18.482], [8.92, 1.315, 18.252], [0.097, 0.581, 23.889], [1.847, 1.73, 23.462], [10.397, 6.812, 19.745], [0.124, 9.361, 20.221], [1.81, 7.941, 19.77], [7.095, 4.394, 22.364], [1.757, 1.355, 18.093], [0.097, 4.394, 22.363], [3.732, 1.605, 19.703], [6.984, 4.143, 20.253], [8.28, 6.22, 14.837], [8.812, 8.03, 19.808], [1.849, 5.508, 22.072], [0.221, 5.267, 18.455], [3.592, 8.271, 23.834], [8.845, 2.982, 21.88], [3.646, 5.519, 18.45], [7.517, 9.661, 13.937], [2.4, 4.5, 14.468], [8.326, 6.721, 17.486], [2.597, 7.03, 14.345], [10.077, 0.673, 14.086], [0.973, 9.09, 14.119], [3.918, 1.113, 16.641], [5.285, 4.116, 18.27], [10.08, 5.363, 16.449], [8.374, 2.694, 14.075], [4.655, 5.634, 14.09], [8.274, 0.891, 15.723], [3.504, 5.683, 16.326], [1.965, 0.799, 14.762], [5.28, 1.66, 16.171], [0.762, 10.415, 14.904], [5.872, 0.706, 15.056], [7.198, 10.269, 15.216], [3.627, 6.905, 19.986], [5.052, 2.991, 15.484], [2.12, 2.769, 15.993], [8.623, 5.813, 16.249], [9.257, 1.801, 14.906], [6.612, 4.514, 14.371], [0.268, 10.163, 16.297], [3.31, 5.67, 14.81]]}, "notes_on_the_results": {"known_limit": "Where our DFT code holds a lanthanide's 4f shell in the core, it uses pslibrary's PAW files with an added f projector. That projector was set by agreement with VASP, so a repeat in VASP isn't wholly independent. "}, "run_times": ["melt and quench of 2 cells with the learned potential PET-MAD, 64 runs (170 atoms): 2,519 to 5,143 s each on 4 vCPUs (AMD EPYC, Intel Xeon).", "r²SCAN relaxation in our DFT code, 127 runs (170 atoms): 147 to 1,183 s each on 16 vCPUs (AMD EPYC, Intel Xeon).", "HSE06 single point in our DFT code, 4 runs (170 atoms): 701 to 963 s each on 16 vCPUs (Intel Xeon).", "r²SCAN relaxation in our DFT code (170 atoms): 905 s on 16 vCPUs (Intel Xeon)."]}